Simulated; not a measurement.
{"formula": "Li7Sn3", "space_group": "P2_1/m", "property": "plasma frequency and Fermi velocity", "method": {"name": "r²SCAN", "program": "The DFT code and BoltzTraP2 26.3.1", "known_error": "In our tests on 28 metals, its plasma frequencies missed the measured ones by 13% in the median and were mostly too high, most of all in the magnets Fe and FeSn, at 1.7 and 2.6 times the measured."}, "notes": ["BoltzTraP2 interpolated the bands from 429 irreducible k-points. The sums over the Fermi surface are at 300 K, without spin–orbit coupling. The plasma frequency is Drude's, unscreened. All electrons are taken to have one mean free path λ, which isn't calculated. Correlations that make electrons heavier are left out."], "values": {"plasma_frequency_eV": 3.21, "rms_fermi_velocity_1e5_m_per_s": 6.73, "resistivity_times_mean_free_path_1e-16_ohm_m2": 33.8, "lowest_plasma_frequency_eV": 2.62, "highest_plasma_frequency_eV": 3.7, "resistivity_times_mean_free_path_along_best_axis_1e-16_ohm_m2": 26.5, "resistivity_times_mean_free_path_along_worst_axis_1e-16_ohm_m2": 45.4}, "structure": {"cell": {"a": 8.52, "b": 4.726, "c": 9.409, "beta": 106.06}, "sites": [["Li", "2e", 0.0041, 0.25, 0.3779], ["Li", "2e", 0.1858, 0.25, 0.1648], ["Li", "2e", 0.2026, 0.25, 0.6801], ["Li", "2e", 0.4005, 0.25, 0.9852], ["Li", "2e", 0.3994, 0.25, 0.4644], ["Li", "2e", 0.6042, 0.25, 0.2756], ["Li", "2e", 0.9936, 0.25, 0.8705], ["Sn", "2e", 0.5975, 0.25, 0.7745], ["Sn", "2e", 0.8026, 0.25, 0.5681], ["Sn", "2e", 0.8036, 0.25, 0.0827]], "relaxed_in": "r²SCAN", "starting_structure": "a measured one from the Crystallography Open Database"}, "ground_state": {"method": "r²SCAN", "program": "dft", "energy_above_hull_meV_per_atom": 0, "magnetic_order": "none"}, "notes_on_the_results": {"notes": ["The plasma frequency is 3.70 eV along b, 3.22 at 3° from c and 2.62 at 3° from the normal to the bc plane, with a root mean square of 3.21. On their own k-mesh, these sums have 0.16 states per eV and atom at the Fermi level.", "The resistivity times λ is 26.5 × 10⁻¹⁶ Ω m² along b, 34.3 at 7° from c and 45.4 at 7° from the normal to the bc plane, with a harmonic mean of 33.8."]}, "run_times": {"this_property": ["r²SCAN single point with band energies, 5 runs (20 atoms, 140 k-points): from 11 s (bands at 64 k-points) to 23 s (bands at 320 k-points) on 16 vCPUs (AMD EPYC), summing to 90 s.", "BoltzTraP2, band interpolation and Boltzmann transport, 3 runs (20 atoms, 6 bands): from 6 s (64 irreducible k-points) to 7 s (429 irreducible k-points) on 4 vCPUs (AMD EPYC), summing to 20 s.", "Together these used 25 vCPU-minutes."]}}